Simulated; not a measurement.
{"formula": "ZrAuZnSn", "space_group": "Pmmm", "property": "Mössbauer parameters", "of": {"nucleus": "197Au"}, "method": {"name": "r²SCAN", "program": "dft", "known_error": "Those of linear gold(I) were 11 to 38% too small, and those of square-planar gold(III) up to 1.9 mm/s off, most of all where the measured one is near zero."}, "notes": ["Spin–orbit coupling is left out, which can move the gradients at and beside Au and Sn. In our tests it moved some heavy elements' by next to nothing, and Bi's in Bi₂Se₃ by over half.", "The line was fitted to shifts from −1.47 to +2.45 mm/s, so one outside that range may be further off."], "values": {"sites": {"Au": {"isomer_shift_mm_per_s": null, "quadrupole_splitting_mm_per_s": 1.92, "Vzz_1e21_V_per_m2": 18.0, "asymmetry": 0.2, "Vzz_axis": "along a"}}}, "structure": {"cell": {"a": 4.132, "b": 4.213, "c": 4.354}, "sites": [["Zr", "1a", 0, 0, 0], ["Au", "1g", 0, 0.5, 0.5], ["Zn", "1d", 0.5, 0, 0.5], ["Sn", "1f", 0.5, 0.5, 0]], "relaxed_in": "r²SCAN", "starting_structure": "a calculated one from the Alexandria database"}, "ground_state": {"method": "r²SCAN", "program": "dft", "energy_above_hull_meV_per_atom": 23, "magnetic_order": "none"}, "notes_on_the_results": {"notes": ["The parameters are for atoms at rest. Velocities are for the γ ray of 77.3 keV. The splitting has the sign of eQVzz, for the ground level's tabulated quadrupole moment Q of +547 mb (Stone, IAEA, INDC(NDS)-0833, 2021).", "At Au the isomer shift comes out as +3.04 mm/s.", "By Löwdin's projections in the DFT code, Au's d orbitals hold 9.65 electrons, and dxy + dx²−y² − (dxz + dyz)/2 − dz² is −0.04, with z along the axis of Vzz. These counts move charge from anions to cations, so they compare only between sites with like neighbours, and to about 0.03 electron. A positive imbalance makes Vzz more positive, but uneven p orbitals, which aren't counted, often outweigh it.", "The isomer shift is against a source in Pt, from the density at the nucleus by a straight line that is fitted to the measured shifts of 12 sites. It misses those by nearly a fifth of their range, so the shift isn't given as a value."]}, "run_times": {"this_property": ["r²SCAN single point with electric field gradients (4 atoms, 12,996 k-points): 3.3 min on 4 vCPUs (Intel Xeon).", "r²SCAN single point with electric field gradients on a coarser k-mesh as a check (4 atoms, 5,096 k-points): 2.4 min on 4 vCPUs (Intel Xeon).", "r²SCAN single point (4 atoms, 2,662 k-points): 35 s on 4 vCPUs (AMD EPYC).", "Together these used 25 vCPU-minutes."]}}